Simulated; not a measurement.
{"formula": "C12H16Br2N2Na2O7S2", "space_group": "C2", "property": "orbital make-up of the electronic states", "method": {"name": "r²SCAN+rVV10, with Löwdin's projections of the states", "program": "our DFT code", "known_error": "In our tests on 61 crystals, our DFT code and VASP agreed within 0.05 eV on a centre and 1 point on a share nine times in ten, but another choice of orbitals often changes a share by 10 to 60% of itself, and typically moves a centre by 0.1 eV, or by 0.3 for an early metal's d and 0.7 for a metal's p."}, "notes": ["Our DFT code projects the states on free atoms' orbitals, made orthogonal by Löwdin's method, and our own script averages over energy, so counts and shares are approximate.", "A shell's centre is the mean energy of the middle 80% of its filled states, over all its element's atoms, and its marks are the means around their 10% and 90% points. Its count includes its share of the bonds, so a formally empty shell has one too.", "Energies are from the valence-band top, and states are counted down to −12 eV. A shell may have gaps between its marks, so its centre is a mean and needn't be a level. Weight in a distant band can pull a mark far out, and the centre too.", "The shares of the highest filled and the lowest empty state are means over any states that are degenerate with them. Those within 0.3 eV can differ, since a flatter band nearby can outweigh that state.", "The rest of the states lies in shells that aren't named, such as most elements' outer s, or in no orbital, as between the atoms. Most metals' empty p shells aren't projected on, so their neighbours' counts and shares take in part of that weight.", "These states are calculated without spin–orbit coupling, which would split Br 4p.", "The remaining notes are on the crystal's structure and ground state.", "The gap in r²SCAN+rVV10 is typically 20 to 30% too narrow, by our tests."], "caution": "Some of these results are doubtful; see the notes after them.", "values": {"filled_shells": {"C 2p": {"electrons_per_atom": 2.9, "centre_eV": -4.73, "lower_mark_eV": -9.7, "upper_mark_eV": -1.2}, "O 2p": {"electrons_per_atom": 4.9, "centre_eV": -3.66, "lower_mark_eV": -7.4, "upper_mark_eV": -1.6}, "N 2p": {"electrons_per_atom": 3.8, "centre_eV": -2.75, "lower_mark_eV": -6.9, "upper_mark_eV": 0.0}, "H 1s": {"electrons_per_atom": 0.6, "centre_eV": -6.12, "lower_mark_eV": -9.5, "upper_mark_eV": -3.3}, "S 3p": {"electrons_per_atom": 1.5, "centre_eV": -7.04, "lower_mark_eV": -11.0, "upper_mark_eV": -4.2}, "Br 4p": {"electrons_per_atom": 4.9, "centre_eV": -2.16, "lower_mark_eV": -5.7, "upper_mark_eV": -0.3}}, "shares_within_0.3_eV_of_the_valence_band_top_percent": {"N 2p": 47, "Br 4p": 31, "O 2p": 11, "C 2p": 5, "S 3p": 1, "H 1s": 1, "the rest": 3}, "shares_within_0.3_eV_of_the_conduction_band_bottom_percent": {"C 2p": 34, "Br 4p": 26, "N 2p": 18, "O 2p": 4, "S 3p": 3, "H 1s": 1, "the rest": 14}, "shares_of_the_highest_filled_state_percent": {"N 2p": 47, "Br 4p": 30, "O 2p": 11, "C 2p": 7, "S 3p": 1, "H 1s": 1, "the rest": 3}, "shares_of_the_lowest_empty_state_percent": {"C 2p": 40, "Br 4p": 24, "N 2p": 15, "O 2p": 4, "S 3p": 3, "H 1s": 1, "the rest": 13}}, "structure": {"cell": {"a": 10.14, "b": 6.647, "c": 14.573, "beta": 106.31}, "sites": [["Na", "4c", 0.1326, 0.0007, 0.9574], ["C", "4c", 0.0638, 0.1669, 0.3117], ["C", "4c", 0.0651, 0.073, 0.3969], ["C", "4c", 0.1849, 0.1796, 0.2848], ["C", "4c", 0.1932, 0.5042, 0.5734], ["C", "4c", 0.1926, 0.6, 0.6583], ["C", "4c", 0.1867, -0.0088, 0.4545], ["O", "2a", 0, 0.7383, 0], ["O", "4c", 0.0951, 0.1418, 0.1002], ["O", "4c", 0.1907, 0.334, 0.9203], ["O", "4c", 0.1851, 0.8179, 0.8322], ["N", "4c", 0.0789, 0.4768, 0.1583], ["H", "4c", 0.0337, 0.6457, 0.054], ["H", "4c", 0.0311, 0.227, 0.7344], ["H", "4c", -0.0299, 0.0618, 0.4167], ["H", "4c", 0.0998, 0.4382, 0.5284], ["H", "4c", 0.0994, 0.6127, 0.6806], ["H", "4c", 0.103, 0.4017, 0.8897], ["H", "4c", 0.1889, 0.9157, 0.5208], ["H", "4c", 0.2431, 0.3435, 0.8743], ["S", "4c", 0.1746, 0.2839, 0.1709], ["Br", "4c", 0.1598, 0.6704, 0.2537]], "relaxed_in": "r²SCAN+rVV10", "starting_structure": "a measured one from the Crystallography Open Database"}, "ground_state": {"method": "r²SCAN+rVV10", "program": "our DFT code", "energy_above_hull_meV_per_atom": 292, "magnetic_order": "none"}, "notes_on_the_results": {"notes": ["What a shell has below the lowest energy that is counted, as in the 2s bands of N, O and F, is left out, so its count can be short. That limit may run through a band here, so the marks and centres of S 3p may depend on it.", "The remaining notes are on the crystal's structure and ground state.", "Its volume ends 8% smaller than in the measured structure from which it began. The calculation leaves out thermal and zero-point expansion."]}, "run_times": {"this_property": ["Our DFT code, r²SCAN+rVV10 single point with density of states (43 atoms, 5×5×5 k-mesh, 10×10×10 k-mesh for the density of states): 4.0 min on 16 vCPUs (AMD EPYC)."]}}